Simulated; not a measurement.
{"formula": "Sc4Rh2PtIn", "space_group": "R-3m", "property": "Bader charges", "method": {"name": "r²SCAN, with Bader's analysis of the density", "program": "our DFT code", "known_error": "In our tests on over 100 crystals, our DFT code's and VASP's mean charges of an element differed by 0.01 e in the median, and by about 0.3 e at most, in perchlorates, where our DFT code's match a calculation with all the electrons."}, "notes": ["Sites are numbered by element in the order of the structure's list, and are given only where an element's atoms differ by 0.05 e or more.", "A Bader charge is not an oxidation state: in a salt it's usually smaller, and in an alloy it also counts how the atoms share the space.", "Our own script averages the atoms' charges, and gives any maximum of the density on a bond between two like atoms of a non-metal or metalloid to those atoms.", "Electrons between the atoms, as in an electride, count as an atom's unless the density has a maximum there.", "The values leave out spin–orbit coupling."], "structure": {"cell": {"a": 4.678, "c": 23.105}, "sites": [["Sc", "6c", 0, 0, 0.1187], ["Sc", "6c", 0, 0, 0.3704], ["Rh", "6c", 0, 0, 0.2493], ["Pt", "3a", 0, 0, 0], ["In", "3b", 0, 0, 0.5]], "relaxed_in": "r²SCAN", "starting_structure": "a calculated one from the Alexandria database"}, "values": {"mean_charges_e": {"Sc": 1.58, "Rh": -1.68, "Pt": -2.02, "In": -0.93}, "charges_of_unlike_sites_e": {"Sc1": 1.55, "Sc2": 1.61}, "mean_basin_volumes_Å3": {"Sc": 10.7, "Rh": 25.5, "Pt": 26.9, "In": 25.2}}, "ground_state": {"method": "r²SCAN", "program": "our DFT code", "energy_above_hull_meV_per_atom": 93, "magnetic_order": "none"}, "run_times": {"this_property": ["Our DFT code, r²SCAN single point with Bader charges (8 atoms, 784 k-points): 32 s on 4 vCPUs (Intel Xeon)."]}}